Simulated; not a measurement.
{"property": "adsorption energy", "adsorbate": "phenol", "adsorbate_name": "phenol", "adsorbate_formula": "C6H6O", "surface": "Ru(0001), with a quarter layer of O in hcp hollows (2×2)", "series": ["Adsorption of water and the alcohols, ROH, on Ru(0001), with a quarter layer of O in hcp hollows (2×2), changing the group R", "Adsorption of substituted benzenes on Ru(0001), with a quarter layer of O in hcp hollows (2×2), changing the substituent", "Adsorption of phenol on the metals, nitrides and oxides that meet in selective deposition, changing the surface", "Adsorption of phenol on Ru(0001), changing how the surface is ended"], "definition": "The energy of the slab with one adsorbate, less those of the relaxed clean slab and the free adsorbate, so that a negative one means binding. It has no zero-point, thermal or spin–orbit term.", "method": "Plane-wave PAW DFT, with a dipole correction and Gaussian smearing of 0.2 eV, extrapolated to none. r²SCAN+rVV10 relaxed the slabs at a cutoff of 570 eV with a shifted 2×2 mesh, and their energies are single points with a shifted 3×3 mesh. rev-vdW-DF2 and vdW-DF2 each relaxed the lowest structure and its references again, with no search of its own (so a looser form may be lower in it) and with the slab scaled to its own lattice, at 510 eV (570 for vdW-DF2). The free adsorbate is in a box, at Γ with 0.01 eV of smearing, relaxed from a conformer that the learned potential OrbMol chose. The DFT code's cutoffs are the middle of a smooth edge, and its single points have its search for lower electronic states. The slab's runs have no spin.", "slab": "The slab was cut from the bulk crystal, with 4 atomic layers. The lowest 2 are held at the bulk's places. Its cell has 64 Ru and 4 O, and one adsorbate on one side, which is 0.99 per nm².", "search": "The learned potential PET-MAD with D3 and another learned potential proposed poses from 240 starts and 64 further moves. DFT took a few steps in 10 trials, and went on to relax 4. The search was for the whole molecule, and didn't look for its reactions, whose products may lie much lower. Starts were put in contact, so a barrier may lie between the gas and a structure here.", "known_errors": "This sort of face wasn't checked against measurements. On others r²SCAN+rVV10 mostly bound small adsorbates too strongly, with mean errors of 23% for atoms, radicals and CO on bare metals, 31% for other molecules there and 41% on bare conducting compounds. Against the RPA on its own structures, on Cu, Ru, Mo and TiN, r²SCAN+rVV10 bound molecules more strongly by 0.42 eV on average (44%, in 38 cases), and atoms and radicals by 0.45 eV (12%, in 17). rev-vdW-DF2 did so by 21% and 13%. In 70 random cases, two searches that were at least as thorough as this one differed by over 0.05 eV in five (by up to 1.2 eV, or about 50%), and in a sixth only one of them found a minimum with the molecule whole. So a lower structure is missed in a few per cent or more. In 25 cases, 1.3 to 2 times the area moved the energy by 0.02 eV on average (1%), and 0.19 at most. On ten metallic faces two more held layers moved CO's and O's energies by 0.06 eV on average (2%), and by 0.13 at most.", "adsorption_energy_eV": {"r²SCAN+rVV10": -1.24, "rev-vdW-DF2": -0.98, "vdW-DF2": -0.69}, "agreement": "The 3 functionals agree on the sign. They span 0.55 eV, or 44% of r²SCAN+rVV10's value.", "log10_of_the_desorption_rate_per_s": {"about": "Only an estimate, which takes the binding energy for the barrier. Its prefactor of 1e16 per second is assumed, and could be off by two or three powers of ten. Each 0.1 eV of error in the energy is about another, and r²SCAN+rVV10 mostly binds too strongly, so the true rate is probably higher, and may lie outside the range. A reaction may come first.", "150 °C": {"r²SCAN+rVV10": 1, "range_over_the_functionals": [1, 8]}, "300 °C": {"r²SCAN+rVV10": 5, "range_over_the_functionals": [5, 10]}}, "in_r²SCAN+rVV10": {"geometry": {"about": "A bond here is a distance within 0.4 Å of the sum of two covalent radii, or 0.3 Å with H.", "binding": "6 of its C are each bonded to 1 Ru of the surface. It donates 1 hydrogen bond.", "bonds_to_the_surface": {"adsorbate C (which had bonds to 2 C and 1 H) to surface Ru (which had 1 O among its neighbours)": {"ang": [2.2, 2.2, 2.21, 2.21, 2.24], "bond_index_ICOBI": [0.4, 0.4, 0.4, 0.39, 0.37]}, "adsorbate C (which had bonds to 2 C and 1 O) to surface Ru (which had 1 O among its neighbours)": {"ang": [2.38], "bond_index_ICOBI": [0.25]}}, "hydrogen_bonds_ang": [{"adsorbate O–H···O": 1.87}], "height_of_its_lowest_C_over_the_outermost_O_ang": 1.14, "its_most_changed_bonds_free_and_adsorbed_ang": {"C–C": [[1.389, 1.444], [1.391, 1.438], [1.392, 1.435], [1.387, 1.425]], "C–O": [[1.364, 1.349]], "O–H": [[0.962, 0.974]]}, "largest_move_in_the_slab_but_for_H_ang": {"O": 0.33}, "shortest_distance_to_its_periodic_images_ang": 5.21}, "parts_of_the_energy_eV": {"straining_the_slab": 1.37, "straining_the_adsorbate": 0.81, "between_its_periodic_images_without_the_slab": 0.0, "joining_the_two_in_those_shapes": -3.42}, "rVV10's_term_within_the_whole_eV": -0.8, "bader_charges_e": {"net_on_the_adsorbate's_atoms": -0.07, "at_its_closest_bonds_before_and_after": {"adsorbate C (which had bonds to 2 C and 1 H)": [0.0, -0.08], "adsorbate C (which had bonds to 2 C and 1 O)": [0.53, 0.55], "surface Ru (which had 1 O among its neighbours)": [0.24, 0.31]}}, "dipole_of_the_free_adsorbate_debye": 1.26, "work_function_clean_and_covered_eV": [5.29, 4.3], "d_band_centre_of_the_clean_site_from_the_fermi_level_eV": {"Ru": -1.81}, "other_relaxed_structures": [{"binding": "Its O is bonded to 1 Ru of the surface. It donates 1 hydrogen bond.", "closest_bonds": ["adsorbate O (which had bonds to 1 C and 1 H) to surface Ru, 2.28 Å"], "energy_from_the_same_zero_eV": -1.2}, {"binding": "Its C is near enough to the surface's Ru for a long or partial bond. It donates 1 hydrogen bond.", "closest_bonds": ["adsorbate C (which had bonds to 2 C and 1 H) to surface Ru, 2.69 Å"], "energy_from_the_same_zero_eV": -1.16}], "structure": {"about": "In Å, from the slab's nearest atom, with z along the outward normal.", "cell_ang": [[10.788, 0.0, 0.0], [-5.394, 9.343, 0.0], [0.0, 0.0, 28.0]], "adsorbate": ["O 0.31 -1.88 1.74", "C 1.57 -1.75 1.26", "C 2.30 -2.98 1.17", "C 3.72 -2.95 1.13", "C 4.41 -1.69 1.13", "C 3.68 -0.48 1.13", "C 2.23 -0.50 1.16", "H -0.17 -1.06 1.53", "H 1.78 -3.87 1.52", "H 4.27 -3.83 1.44", "H 5.45 -1.68 1.44", "H 4.16 0.44 1.44", "H 1.72 0.39 1.49"], "nearest_atoms_of_the_slab": ["O 0.00 0.00 0.00", "Ru 2.95 -3.27 -0.90", "Ru 4.33 -0.90 -0.94", "Ru 1.62 -0.90 -0.96", "O 5.94 0.03 -0.02", "O 2.97 -5.14 -0.01", "Ru -1.19 -0.96 -1.21", "Ru 5.67 -3.26 -1.25", "Ru 2.96 1.43 -1.25", "Ru 0.25 -3.25 -1.25", "Ru 7.12 -0.96 -1.20", "Ru 4.41 -5.66 -1.20", "Ru 5.67 1.54 -1.20", "Ru 0.26 1.53 -1.20", "Ru 1.52 -5.65 -1.20"]}}, "as_the_other_functionals_relaxed_it": {"rev-vdW-DF2": {"lattice_longer_by_percent": 0.5, "bond_from_its_C_to_Ru_ang": 2.21}, "vdW-DF2": {"lattice_longer_by_percent": 3.6, "binding": "No atom of it is within bonding distance of the surface. It donates 1 hydrogen bond.", "distance_from_its_O_to_Ru_ang": 3.29}}, "orbital_levels_from_the_vacuum_eV": {"about": "An empty level within 1.2 eV of the vacuum is left out.", "r²SCAN+rVV10": {"free_adsorbate": {"highest_filled": -5.7}}}, "runs_below": "They are those on the slab with its adsorbate, and any that ran out of memory. The references' had like inputs, and are left out with their warnings. The first steps were stopped after six on purpose, which the DFT code can call a failure.", "run_times": ["relaxations with a learned potential, and not DFT (81 atoms): 29 s on one shared H100.", "search for poses with the learned potential PET-MAD-S 1.6.0 and D3 (81 atoms): 804 s on 16 vCPUs (Intel Xeon).", "r²SCAN+rVV10 first steps from several poses in the DFT code, 3 runs (81 atoms): 1,297 to 2,579 s each on 8 vCPUs (Intel Xeon).", "r²SCAN+rVV10 relaxation, 2 runs (81 atoms): 114 to 765 s each on 8 vCPUs (Intel Xeon).", "r²SCAN+rVV10 single point, 3 runs (81 atoms): 387 to 913 s each on 8 vCPUs (AMD EPYC, Intel Xeon).", "rev-vdW-DF2 relaxation (81 atoms): 542 s on 8 vCPUs (Intel Xeon).", "rev-vdW-DF2 single point (81 atoms): 478 s on 8 vCPUs (Intel Xeon).", "vdW-DF2 relaxation (81 atoms): 2,933 s on 8 vCPUs (Intel Xeon).", "vdW-DF2 single point (81 atoms): 92 s on 8 vCPUs (AMD EPYC)."]}